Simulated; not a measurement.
{"formula": "Ba2CeReO6", "space_group": "C2/m", "property": "magnetic ordering temperature, exchange couplings and magnons", "method": {"name": "r²SCAN linear response, with a classical Monte Carlo", "program": "The DFT code and UppASD 6.0.2", "known_error": "On insulators it came within a fifth of the measured ordering temperature for 10 of 16 in our first test, but within a quarter for only 3 of 11 in a second, where it gave 0.5 to 5 times the measured one."}, "notes": ["These values belong to the calculated collinear order, which may well not be the real one, and another order would have others.", "The spins are turned slightly, with all the electrons free to relax, and the energy is mapped on E = −Σ J e·e over pairs of unit vectors, so a positive J favours parallel spins.", "The response is on a k-mesh of 96 points, with 212 empty bands and a smearing of 0.05 eV.", "The response leaves out the U with which the crystal was relaxed.", "The model leaves out anisotropy, which can hold a collinear order against a small gain.", "The Curie–Weiss temperature is much rougher than an ordering temperature, and can have the wrong sign where couplings compete.", "A coupling's neighbours are the number of such pairs that an atom of its first site has, on average.", "With the same couplings, quantum spins S would have mean-field and Curie–Weiss temperatures (S + 1)/S times as large as these classical ones.", "The values leave out spin–orbit coupling.", "The remaining notes are on the crystal's structure and ground state.", "The ground state's two gaps alone don't show whether spin–orbit coupling has inverted the bands.", "The magnetic orders were compared without spin–orbit coupling, which is strong on Re, and can change which is lowest.", "r²SCAN+U can choose the wrong magnetic order, or give one to a crystal that really has none."], "caution": "Some of these results are doubtful; see the notes after them.", "values": {"neel_temperature_K": null, "mean_field_temperature_K": null, "curie_weiss_temperature_K": -210, "model_keeps_the_order": false, "magnon_bandwidth_meV": null, "mean_spins_with_what_they_induce_μB": {"Re": 2.93}, "chief_couplings": [{"pair": "Re–Re", "distance_Å": 6.0, "neighbours": 4, "spins": "parallel", "J_meV": -9.3}, {"pair": "Re–Re", "distance_Å": 6.0, "neighbours": 8, "spins": "opposed", "J_meV": -3.9}, {"pair": "Re–Re", "distance_Å": 8.48, "neighbours": 2, "spins": "parallel", "J_meV": 3.3}, {"pair": "Re–Re", "distance_Å": 8.5, "neighbours": 2, "spins": "parallel", "J_meV": 3.3}, {"pair": "Re–Re", "distance_Å": 8.5, "neighbours": 2, "spins": "parallel", "J_meV": 2.2}]}, "structure": {"cell": {"a": 10.404, "b": 5.998, "c": 6.019, "beta": 125.4}, "sites": [["Ba", "4i", 0.2495, 0, 0.7501], ["Ce", "2a", 0, 0, 0], ["Re", "2d", 0, 0.5, 0.5], ["O", "4i", 0.2646, 0, 0.2952], ["O", "8j", 0.0156, 0.2641, 0.7508]], "relaxed_in": "r²SCAN+U (U = 1 eV on Ce)", "starting_structure": "a calculated one, made by putting other elements into a structure from the Materials Project or the Crystallography Open Database and relaxing it with the learned potential PET-OMat"}, "ground_state": {"method": "r²SCAN+U", "program": "dft", "energy_above_hull_meV_per_atom": 10, "magnetic_order": "antiferromagnetic"}, "notes_on_the_results": {"notes": ["In this calculation it is an insulator, with a gap of 0.31 eV. That is judged on a k-mesh, between whose points so narrow a gap may close. The moment on Ce (0.14 μB) counts as induced, and not as a spin.", "All of one atom's couplings add up to: Re +11.1 meV. In such a sum each counts as positive where it favours this order. The model fades them out between 7 and 14 Å, and each sum is of the faded ones, though the chief couplings are given whole. Pairs that the crystal's symmetry relates have different couplings in this order, which no Heisenberg model on a rigid lattice would give. The couplings are therefore averaged, and then add up to: Re +32.6 meV. In the model, parallel spins lie 43 meV per spin above this order, with the structure held.", "Cooled in UppASD, the model ends in another collinear order, 10 meV per spin below this order. That gain is 38.9% of the cooled state's energy. In that state the Re–Re pairs at 6.00 Å that are parallel in this order have a mean cosine of −1.00, and the Re–Re pairs at 6.00 Å that are opposed in this order have a mean cosine of 0.00. That is for the averaged couplings. With those that were calculated, a small turn lowers this order's energy markedly, so a canted state or another order may lie lower.", "In a classical Monte Carlo (UppASD) the cooled state orders at 159 K, against 206 K in mean field. Since that state isn't the collinear order that was calculated, neither of its temperatures is given as a value. Couplings from small turns may not hold so far from the calculated order, so they suggest only that turning some spins would lower it.", "The remaining notes are on the crystal's structure and ground state.", "The crystal has moments on Re, which has no U, and in our tests on such compounds the gap in r²SCAN+U was typically a third of HSE06's."]}, "run_times": {"this_property": ["r²SCAN single point (20 atoms, 60 k-points, spin-polarised, light settings): 14 s on 16 vCPUs (Intel Xeon).", "r²SCAN single point with exchange couplings (20 atoms, 96 k-points, spin-polarised): 12 min on 16 vCPUs (Intel Xeon).", "UppASD, classical Heisenberg Monte Carlo temperature scan with the model's ground state (2 spins and 78 couplings per cell, supercells of some thousands of spins): 31 s on 16 vCPUs (Intel Xeon).", "Together these used 3.4 vCPU-hours."]}}